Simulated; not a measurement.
{"formula": "ZnBeGe2N4", "space_group": "I-4", "property": "Pockels effect", "method": {"name": "r²SCAN perturbation theory for χ⁽²⁾, the Raman tensors, the Born charges and the vibrations at Γ, in a clamped cell at 0 K and at low optical frequency", "program": "The DFT code, with our own scripts for combining those by Veithen, Gonze and Ghosez's formula", "known_error": "In our tests on ten bulk crystals with gaps over 1.5 eV in r²SCAN, a main entry was typically 16% from the measured one and 0.6 to 1.3 times it, but three or four times off against films of AlN and GaN, and other entries were rougher."}, "notes": ["r is in Voigt's notation, with x, y and z along a, b and c. Symmetry gives the entries that aren't listed, and all change sign in the inverted crystal.", "Each largest value is over all polarisations of the light and directions of the field. The field's sense, which isn't given, is the one that makes r positive, and its parts' signs follow that.", "A field E changes the refractive index n by −n³rE/2.", "The remaining notes are on the crystal's structure and ground state.", "The gap in r²SCAN is typically 20 to 30% too narrow, by our tests."], "values": {"largest_r_pm_per_V": 0.19, "largest_n3r_pm_per_V": 2.28, "largest_n3r_over_the_permittivity_along_the_field_pm_per_V": 0.24, "of_the_largest_r": {"light_polarised": "at θ = 57° from z and φ = −28° from x", "field": "at θ = 51° from z and φ = −44° from x", "electrons_part_pm_per_V": 0.71, "ions_part_pm_per_V": -0.52, "clamped_permittivity_along_the_field": 9.71, "vibrations_that_give_most": [{"frequency_cm-1": 615, "part_pm_per_V": -0.29, "kinetic_energy": "68% on N and 23% on Be"}, {"frequency_cm-1": 719, "part_pm_per_V": -0.14, "kinetic_energy": "92% on N"}, {"frequency_cm-1": 765, "part_pm_per_V": -0.12, "kinetic_energy": "91% on N"}]}, "r_pm_per_V": {"r41": 0.15, "r63": 0.14, "r13": -0.1, "r51": -0.05}, "electrons_parts_pm_per_V": {"r41": 0.66, "r63": 0.68, "r13": -0.04, "r51": -0.04}, "ions_parts_pm_per_V": {"r41": -0.51, "r63": -0.53, "r13": -0.05, "r51": -0.01}, "refractive_indices_for_light_polarised": {"across c": 2.29, "along c": 2.319}}, "structure": {"cell": {"a": 4.352, "c": 8.648}, "sites": [["Zn", "2a", 0, 0, 0], ["Be", "2c", 0, 0.5, 0.25], ["Ge", "2b", 0, 0, 0.5], ["Ge", "2d", 0, 0.5, 0.75], ["N", "8g", 0.2286, 0.2429, 0.3658]], "relaxed_in": "r²SCAN", "starting_structure": "a calculated one from the Open Quantum Materials Database"}, "ground_state": {"method": "r²SCAN", "program": "dft", "energy_above_hull_meV_per_atom": 38, "magnetic_order": "none"}, "notes_on_the_results": {"notes": ["The electrons' response keeps r²SCAN's own gap, which is about 2.9 eV on its k-mesh, though a mesh can miss the band edges. The cell is clamped, as above its acoustic resonances, so the part that a piezoelectric strain adds is left out.", "The product n³r is largest for about the same light and field as r.", "The ratio of n³r to the clamped permittivity along the field is largest for about the same light and field as r."]}, "run_times": {"this_property": ["r²SCAN DFPT Raman tensors and χ⁽²⁾ with their ground state (8 atoms, 6×6×6 k-mesh, further k-points of its own for the field's response): 56 s on 16 vCPUs (AMD EPYC).", "r²SCAN DFPT Γ-point phonons, permittivity and Born charges with their ground state (8 atoms, 6×6×6 k-mesh, further k-points of its own for the field's response): 18 s on 16 vCPUs (AMD EPYC).", "Together these used 20 vCPU-minutes."]}}